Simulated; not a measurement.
{"formula": "TiVCo", "space_group": "Cmcm", "property": "magnetic moments under pressure", "method": {"name": "r²SCAN, from cells of slightly less and more volume with the shape and atoms relaxed, at 0 K", "program": "dft", "known_error": "In our tests of r²SCAN on three strongly magnetic metals, the net moment's fall with pressure was within 12% of the measured one in two of them, but three times too small in YFe₂, and in 29 crystals whose d ln m/d ln V was 1 or more, another meta-GGA found no magnetic order in half, and typically differed by a factor of two in the rest."}, "notes": ["The remaining notes are on the crystal's structure and ground state.", "r²SCAN puts the magnetic metals Cr, Fe and Co too low in energy beside many of their compounds, so one that has been made can seem unstable, most of all where that element is among its competing phases.", "r²SCAN can give a metal moments that are too large, or that the real one lacks, and can choose the wrong order."], "structure": {"cell": {"a": 2.954, "b": 13.075, "c": 4.135}, "sites": [["Ti", "4c", 0, 0.0817, 0.25], ["V", "4c", 0, 0.757, 0.25], ["Co", "4c", 0, 0.4127, 0.25]], "relaxed_in": "r²SCAN", "starting_structure": "a calculated one from the Alexandria database"}, "values": {"log_moment_slope_with_log_volume": 2.26, "hydrostatic_bulk_modulus_GPa": 171}, "ground_state": {"method": "r²SCAN", "program": "dft", "energy_above_hull_meV_per_atom": 43, "magnetic_order": "ferromagnetic"}, "notes_on_the_results": {"notes": ["With 2% less and more volume (steps of 0.02 in ln V), and the shape and atoms relaxed, in the same magnetic order, the pressure changes by +3.55 and −3.27 GPa, which is a bulk modulus of 171 GPa. Each 1% of volume changes a by 0.33%, b by 0.34% and c by 0.33%.", "The integral of the spin density's size, which is 0.62 μB per atom, changes by −4.50% when squeezed and by +4.53% when stretched, so d ln m/d ln V is 2.26. The net moment changes by −0.007 and +0.005 μB per formula unit."]}, "run_times": {"this_property": ["r²SCAN relaxation in a fixed cell, 6 runs (6 atoms, 1,120 k-points, spin-polarised): from 8 s (1 step) to 38 s (4 steps) on 16 vCPUs, summing to 2.1 min."]}}